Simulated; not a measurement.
{"formula": "BaMgCdBr6", "space_group": "P-31c", "property": "spin–orbit splittings at the band edges", "method": {"name": "r²SCAN with spin–orbit coupling", "program": "dft", "known_error": "In our tests on 11 semiconductors with no atom heavier than tellurium, r²SCAN's split-off energies were typically 5% under the measured ones (in Carrier and Wei, arXiv:cond-mat/0403409), while its gaps are usually too narrow, and its spin splittings have had only one test against measurement (Sakano et al., arXiv:1205.3005)."}, "notes": ["The bands, and so the gap, were made self-consistent with spin–orbit coupling, with no atom moved.", "The crystal has an inversion, which with time reversal keeps every level twofold, so no band's spins are split.", "The remaining notes are on the crystal's structure and ground state.", "The gap of a halide in r²SCAN+rVV10 is typically 25 to 35% too narrow, by our tests."], "structure": {"cell": {"a": 7.041, "c": 13.72}, "sites": [["Ba", "2b", 0, 0, 0], ["Mg", "2c", "1/3", "2/3", 0.25], ["Cd", "2d", "2/3", "1/3", 0.25], ["Br", "12i", 0.0101, 0.3754, 0.1362]], "relaxed_in": "r²SCAN+rVV10", "starting_structure": "a calculated one from the Alexandria database"}, "values": {"r²SCAN_gap_without_the_coupling_eV": 4.2, "r²SCAN_gap_with_the_coupling_eV": 4.07, "valence_top_at": "Γ", "conduction_bottom_at": "Γ", "valence_spin_splitting_meV": 0, "valence_spin_splitting_coefficient_α_eV_Å": 0, "conduction_spin_splitting_meV": 0, "conduction_spin_splitting_coefficient_α_eV_Å": 0}, "ground_state": {"method": "r²SCAN+rVV10", "program": "dft", "energy_above_hull_meV_per_atom": 60, "magnetic_order": "none"}, "notes_on_the_results": {"notes": ["Without the coupling, neither edge is a threefold level that lies clear of the other bands, so no split-off energy is given."]}, "run_times": {"this_property": ["r²SCAN single point, 2 runs (18 atoms): 20 s (32 k-points) and 23 s (75 k-points) on 4 vCPUs (Intel Xeon).", "r²SCAN single point with band energies (18 atoms, 32 k-points, bands at 28 k-points): 15 s on 16 vCPUs (Intel Xeon).", "r²SCAN single point with band energies (18 atoms, 32 k-points, bands at 3 k-points): 16 s on 4 vCPUs (Intel Xeon).", "r²SCAN+SOC single point with band energies (18 atoms, 32 k-points, with a search for the band edges over many further k-points): 10 s on 16 vCPUs (AMD EPYC).", "Together these used 11 vCPU-minutes."]}}